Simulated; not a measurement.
{"formula": "CaSiO3", "space_group": "C2/c", "property": "pair of antisites", "of": {"defect": "Ca and Si on each other's sites", "ends_as": "another defect, in which an exchanged atom lies far from the site that it was given", "charge": 0}, "method": {"name": "r²SCAN supercell, relaxed in a fixed cell", "program": "dft", "known_error": "It wasn't checked against measurement; in our tests larger cells changed it by up to 0.52 eV, and may change it by more where the two atoms aren't neighbours or leave their sites."}, "notes": ["Two nearby atoms of unlike elements, from among Ca and Si, were exchanged in a supercell of 90 atoms that repeats every 10.5 Å, and all atoms were relaxed in the fixed cell.", "Only the neutral defect was calculated, though in a crystal with a gap a charged one may cost less.", "An element's sites are numbered in the order in which the structure lists them.", "The remaining notes are on the crystal's structure and ground state.", "A real form can lie above another if it is made at high pressure or temperature. DFT can also misrank two forms, as r²SCAN puts rutile above anatase, and hcp Co above bcc.", "The gap in r²SCAN is typically 20 to 30% too narrow, by our tests."], "caution": "Some of these results are doubtful; see the notes after them.", "values": {"energy_to_exchange_two_nearby_atoms_eV": 4.66}, "structure": {"cell": {"a": 11.806, "b": 6.846, "c": 10.513, "beta": 111.26}, "sites": [["Ca", "4c", 0.25, 0.25, 0], ["Ca", "8f", 0.0869, 0.2407, 0.499], ["Si", "4e", 0, 0.8407, 0.25], ["Si", "8f", 0.1281, 0.4528, 0.2447], ["O", "4e", 0, 0.3581, 0.25], ["O", "8f", 0.0499, 0.0558, 0.8948], ["O", "8f", 0.1116, 0.3061, 0.7477], ["O", "8f", 0.1277, 0.4043, 0.096], ["O", "8f", 0.2293, 0.3989, 0.3876]], "relaxed_in": "r²SCAN", "starting_structure": "a measured one from the Crystallography Open Database"}, "ground_state": {"method": "r²SCAN", "program": "dft", "energy_above_hull_meV_per_atom": 17, "magnetic_order": "none"}, "notes_on_the_results": {"notes": ["The cheapest pair is Ca1–Si2 (3.65 Å), whose exchange takes 4.66 eV.", "The exchanged Si ends 1.0 Å from the site that it was given, so the energy is that of what the swap turns into, and not of a plain pair of antisites. The distances that shorten by 0.4 Å or more, to under 3.6 Å, are 1 O–Si from 2.30 to 1.56 Å, 2 O–Si from 2.62 to 1.69 Å, 1 O–Si from 2.30 to 1.68 Å, 1 Ca–Si from 3.87 to 3.18 Å, 1 Ca–O from 3.52 to 2.71 Å, 1 Ca–Si from 3.98 to 3.52 Å and 20 more, which may include new bonds. In all, 1 Si, 1 Ca and 3 O move by 0.6 to 1.3 Å.", "The crystal's gap in r²SCAN is 5.45 eV, and the swap leaves 6.0 electrons in it, about 0.7 eV above the valence band. Further filled levels lie up to about 0.2 eV above the valence band.", "One Ca lies 6.4 Å away, about as far as the supercell reaches, yet its bond to one O, which is 4.1 Å from the defect, goes from 2.58 to 2.42 Å. So the distortion may be that of the defect and its copies together, and a lone one's may differ. A learned potential (PET-OMat) gave DFT its first guesses. It also pushed the atoms around this pair to look for other minima, and the lowest that it reached in that way led DFT to the form that counts. Also relaxed: Ca1–Si2 (3.65 Å) from its first guess, 0.04 eV higher; Ca2–Si2 (3.22 Å) from a pushed guess, 0.39 eV higher; Ca2–Si1 (3.21 Å), 0.88 eV higher; Ca2–Si2 (3.22 Å) from its first guess, 0.88 eV higher; Ca2–Si1 (3.67 Å), 1.03 eV higher; Ca1–Si2 (3.26 Å), 1.35 eV higher. A further pair was relaxed only with that potential, which can't rule out Ca1–Si1 (3.22 Å).", "The remaining notes are on the crystal's structure and ground state.", "The crystal lies 17 meV per atom above another structure of this formula, a measured one (COD 9005777) in space group P-1."]}, "run_times": {"this_property": ["The learned potential PET-OMat, relaxations of a supercell with an antisite pair (90 atoms, 6 defect positions): 3.5 min on 16 vCPUs (AMD EPYC).", "r²SCAN relaxation in a fixed cell, 8 runs (90 atoms, 5 k-points): from 25 s (6 steps) to 36 s (7 steps) on 16 vCPUs (AMD EPYC), summing to 4.2 min.", "r²SCAN single point, 17 runs: from 8 s (30 atoms, 60 k-points) to 59 s (90 atoms, 20 k-points) on 16 vCPUs (AMD EPYC), summing to 8.5 min.", "r²SCAN single point (30 atoms, 15 k-points): 10 s on 4 vCPUs (AMD EPYC).", "Together these used 4.3 vCPU-hours.", "Its runs, timed or not, include those on the perfect crystal."]}}